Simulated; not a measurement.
{"title": "H₂(g) + Cl* → H* + HCl(g), at a surface Ge atom next to Ge on Cl-covered Si(001)-2×1", "sort": "exchange with a surface group", "process": "epitaxy on Si from the vapour, or its doping, pretreatment or contamination", "equation": "H₂(g) + Cl* → H* + HCl(g)", "surface": "Cl-covered Si(001)-2×1: rows of dimers, eight to a cell. Each dangling bond bears Cl. The site is the two atoms of one dimer (Ge and Ge), which each bear Cl. The step takes place at the first of those two atoms. In the equation, * marks a group on the surface.", "molecules": ["hydrogen"], "series": [{"series": "exchange with a surface group, as the site's atoms change (reaction: H₂(g) + Cl* → H* + HCl(g); crystal: Si; face: (001)-2×1; cover of the other sites: Cl)", "what_changes": "the site's atoms", "here": "at a surface Ge atom next to Ge"}, {"series": "exchange with a surface group, as the reaction changes (crystal: Si; face: (001)-2×1; cover of the other sites: Cl; at a surface Ge atom next to Ge)", "what_changes": "the reaction", "here": "H₂(g) + Cl* → H* + HCl(g)"}], "method": {"slab": "The slab has 7 atomic layers, and was built at the bulk's r²SCAN+rVV10 lattice constants. Its lowest two layers are held, as is the underside's ending of H. The top's reconstruction and cover were chosen, and weren't tested against others. For this record DFT relaxed all but the 64 held atoms of the slab's 160 (Ge₂Si₁₁₀H₃₂Cl₁₆), in a periodic cell of 15.37 by 15.37 Å at 90° (2.36 nm²) that is 30 Å high.", "dft": "Plane-wave PAW DFT in our DFT code, with a cutoff of 510 eV (around which the plane waves fade out), the single k-point (0.25, 0.25), Gaussian smearing of 0.02 eV and a dipole correction. Each gas is one molecule in a box, at the same cutoff. Structures were converged on r²SCAN+rVV10's own forces, to 0.03 eV/Å unless a doubt says otherwise, by our optimiser, in which a learned potential only chooses the next point. Each energy is then a single point with a search for lower electronic states, magnetic ones included. The values in HSE06-D3(BJ), rev-vdW-DF2, RPBE and ωB97M-V are such single points on r²SCAN+rVV10's structures, and not those methods' own minima or saddles. RPBE has no dispersion term, so can put a state that dispersion binds, as it does a large adsorbed molecule, far too high.", "search": "Paths were searched with the potential PET-MAD (PET-MAD-S 1.6, learned from r²SCAN without spin), with D3(BJ) added. From 1 choice of reacting atoms it relaxed 112 poses with the bonds half made, tried to climb from 16 of them to saddles, and drove the bonds from 10 other starts, and found 26 paths, repeats included. 2 of the lowest paths were then tried in DFT. The record gives one that runs downhill from the gas if there is one, and otherwise the lowest, preferring those without side reactions. Each saddle has a negative curvature in DFT, and was followed down on both sides. A lower path, or another reaction altogether, may exist. Any barrier between the gas and the path's start wasn't searched for in DFT.", "clusters": "A value “on a cluster” is the slab's in ωB97M-V, plus the named method's less ωB97M-V's on H11ClGe2Si2, which is cut from each structure around the reacting atoms, with H on its 9 cut bonds. A gas is its own cluster. Those runs are our DFT code's, all-electron and scalar-relativistic, with the functionals in x2c-TZVPPall with added diffuse functions, and with no counterpoise correction. CCSD(T) is on restricted Hartree–Fock orbitals, with a frozen core and frozen natural orbitals, in x2c-TZVPPall, and MP2 adds the step to x2c-QZVPPall with diffuse functions, without extrapolating. Whatever the cluster leaves out, such as most of a molecule's binding by dispersion, stays the hybrid's. As a test of the cut, the change from r²SCAN+rVV10 to ωB97M-V in the barrier differs by 0.08 eV between cluster and slab, or 4% of that value.", "zero_point_terms": "They are harmonic, from the vibrations of 7 atoms at and around the reacting bonds, with all the others held. Each is for r²SCAN+rVV10's own states, and needn't suit a method whose value is between others.", "warnings": "The optimiser's points go through the program's interface for dynamics, which can warn of a trajectory's energy whenever the search jumps to an unrelated structure. A real change of electronic state at a given structure shows against its single point, and is then listed as a doubt."}, "known_errors": ["This sort of step hasn't been checked against measurements. Where 17 of our saddles' energies from the gas were set against experiments, mostly for small molecules on silicon and metals, r²SCAN+rVV10 was off by 0.38 eV on average (70% of their mean size), and too low in 16. On the same structures the error was 0.30 eV (55%) in rev-vdW-DF2, 0.28 eV (51%) in RPBE.", "In 94 random steps of this kind, a second search with two to four times the tries found a path more than 0.1 eV lower, or one with no barrier, in 6, where barriers averaged 1.0 eV. Six slower ones hadn't ended, and neither search can find a mechanism that wasn't among its routes.", "On our structures, mostly of non-metals, VASP's single points repeated 133 of r²SCAN+rVV10's barriers to 0.008 eV on average (1% of their mean size), and 159 reaction energies to 0.012 eV (1%). A finer k-mesh moved such values by under 0.01 eV on average (under 1%), and by 0.17 eV at most.", "Energies are electronic ones, extrapolated to no smearing, with no zero-point, thermal or entropy terms and no spin–orbit coupling. They hold for this slab and coverage, and the slab's size wasn't varied for this case."], "reacting_bonds": {"site_and_mechanism": "the two bonds swap partners", "bonds_to_form": ["H161–Ge11", "H162–Cl159"], "bonds_to_break": ["H161–H162", "Ge11–Cl159"]}, "outcome": "One saddle was found on the path.", "values": [{"quantity": "barrier", "definition": "The energy of the saddle less that of the path's start.", "eV": {"r²SCAN+rVV10": 1.8, "CCSD(T) on a cluster": 1.95, "HSE06-D3(BJ)": 1.81, "rev-vdW-DF2": 1.74, "RPBE": 2.19, "ωB97M-V": 1.86}, "agreement": "The slab's 4 methods with dispersion span 0.12 eV, or 7% of r²SCAN+rVV10's value.", "zero_point_term_to_add_eV": {"r²SCAN+rVV10": 0.05}}, {"quantity": "saddle's energy from the gas", "definition": "The energy of the saddle less that of the reactants apart. It's negative where the saddle lies below the gas's level.", "eV": {"r²SCAN+rVV10": 1.77, "CCSD(T) on a cluster": 1.91, "HSE06-D3(BJ)": 1.76, "rev-vdW-DF2": 1.7, "RPBE": 2.2, "ωB97M-V": 1.82}, "agreement": "The slab's 4 methods with dispersion agree on the sign, and span 0.12 eV, or 7% of r²SCAN+rVV10's value. RPBE, without dispersion, has the same sign as r²SCAN+rVV10.", "zero_point_term_to_add_eV": {"r²SCAN+rVV10": 0.08}}, {"quantity": "reverse barrier", "definition": "The energy of the saddle less that of the path's end.", "eV": {"r²SCAN+rVV10": 1.44, "CCSD(T) on a cluster": 1.67, "HSE06-D3(BJ)": 1.49, "rev-vdW-DF2": 1.35, "RPBE": 1.9, "ωB97M-V": 1.55}, "agreement": "The slab's 4 methods with dispersion span 0.20 eV, or 14% of r²SCAN+rVV10's value.", "zero_point_term_to_add_eV": {"r²SCAN+rVV10": -0.03}}, {"quantity": "adsorption energy", "definition": "The energy of the path's start less that of the reactants apart. It's negative where the gas binds, before it reacts. Only places near the reacting sites were searched.", "eV": {"r²SCAN+rVV10": -0.03, "CCSD(T) on a cluster": -0.04, "HSE06-D3(BJ)": -0.05, "rev-vdW-DF2": -0.04, "RPBE": 0.01, "ωB97M-V": -0.04}, "agreement": "The slab's 4 methods with dispersion agree on the sign, and span 0.02 eV.", "zero_point_term_to_add_eV": {"r²SCAN+rVV10": 0.03}}, {"quantity": "reaction energy", "definition": "The energy of the products apart less that of the reactants apart. It's negative where the step releases energy. The surface after was relaxed from this path's end, and may not be in its lowest form.", "eV": {"r²SCAN+rVV10": 0.53, "CCSD(T) on a cluster": 0.43, "HSE06-D3(BJ)": 0.5, "rev-vdW-DF2": 0.55, "RPBE": 0.29, "ωB97M-V": 0.45}, "agreement": "The slab's 4 methods with dispersion agree on the sign, and span 0.10 eV, or 19% of r²SCAN+rVV10's value. RPBE, without dispersion, has the same sign as r²SCAN+rVV10.", "zero_point_term_to_add_eV": {"r²SCAN+rVV10": 0.08}}, {"quantity": "reaction energy before anything leaves", "definition": "The energy of the path's end less that of the reactants apart.", "eV": {"r²SCAN+rVV10": 0.33, "CCSD(T) on a cluster": 0.24, "HSE06-D3(BJ)": 0.28, "rev-vdW-DF2": 0.36, "RPBE": 0.31, "ωB97M-V": 0.26}, "agreement": "The slab's 4 methods with dispersion agree on the sign, and span 0.10 eV, or 30% of r²SCAN+rVV10's value. RPBE, without dispersion, has the same sign as r²SCAN+rVV10.", "zero_point_term_to_add_eV": {"r²SCAN+rVV10": 0.11}}, {"quantity": "desorption energy of what leaves", "definition": "The energy of the products apart less that of the path's end. It includes the surface's relaxation afterwards, and no barrier to it was searched for.", "eV": {"r²SCAN+rVV10": 0.2, "CCSD(T) on a cluster": 0.19, "HSE06-D3(BJ)": 0.23, "rev-vdW-DF2": 0.2, "RPBE": -0.01, "ωB97M-V": 0.19}, "agreement": "The slab's 4 methods with dispersion agree on the sign, and span 0.04 eV, or 20% of r²SCAN+rVV10's value.", "zero_point_term_to_add_eV": {"r²SCAN+rVV10": -0.03}}], "rate_constants": {"about": "log₁₀ of rates in s⁻¹ over one saddle at one site, by harmonic transition-state theory. Each takes its method's energies, and r²SCAN+rVV10's quantum vibrations of the atoms that the zero-point terms cover, with those under 50 cm⁻¹ raised to that. The spread is that of the methods with dispersion. It isn't the whole error, since tunnelling, other paths, anharmonic motion and the other atoms' entropy are left out. None is given where a barrier is too low for the theory, or from a molecule that the method binds by under 3kT. They haven't been checked against measurements, and aren't rates of growth or etching.", "tables": [{"of": "From the gas over the saddle. It's for a free site and an ideal gas at 1 Torr, and holds while adsorbed molecules mostly desorb again. None is given where they would mostly fill the site.", "rates": [{"celsius": 400, "log10_per_second": {"r²SCAN+rVV10": -9.3, "CCSD(T) on a cluster": -10.3, "HSE06-D3(BJ)": -9.3, "rev-vdW-DF2": -8.8, "RPBE": -12.5, "ωB97M-V": -9.6}, "spread_in_decades": 1.5}, {"celsius": 600, "log10_per_second": {"r²SCAN+rVV10": -6.2, "CCSD(T) on a cluster": -7.0, "HSE06-D3(BJ)": -6.2, "rev-vdW-DF2": -5.8, "RPBE": -8.7, "ωB97M-V": -6.4}, "spread_in_decades": 1.2}, {"celsius": 800, "log10_per_second": {"r²SCAN+rVV10": -4.2, "CCSD(T) on a cluster": -4.9, "HSE06-D3(BJ)": -4.2, "rev-vdW-DF2": -3.9, "RPBE": -6.2, "ωB97M-V": -4.4}, "spread_in_decades": 1.0}, {"celsius": 1000, "log10_per_second": {"r²SCAN+rVV10": -2.9, "CCSD(T) on a cluster": -3.4, "HSE06-D3(BJ)": -2.8, "rev-vdW-DF2": -2.6, "RPBE": -4.6, "ωB97M-V": -3.0}, "spread_in_decades": 0.8}]}, {"of": "Backwards from the path's end over the saddle. The molecule can desorb instead, so this doesn't rank gases by how readily they react.", "rates": [{"celsius": 400, "log10_per_second": {"r²SCAN+rVV10": null, "CCSD(T) on a cluster": null, "HSE06-D3(BJ)": 1.2, "rev-vdW-DF2": null, "RPBE": null, "ωB97M-V": null}}]}]}, "states": {"about": "All of these are r²SCAN+rVV10's, unless a key names another method. An atom's number is its place in the cell, and a bonded neighbour is any atom within about 1.3 times the sum of the covalent radii, which at a saddle can be a mere contact. Energies count from the surface before the step, with any arriving gas far away. An imaginary wavenumber is from DFT's curvature along a direction that the optimiser's model gave, so its size is a lower limit. Stiff vibrations are the harmonic ones above 1300 cm⁻¹, of the atoms around the reacting bonds alone. Bader's charges are left out where their basins were doubtful, and on a slab with covalent bonds between like atoms, where their signs can mislead. Löwdin's are on another scale, and are too positive by the electrons that their orbitals miss, as their mean shows. A slab's gap and edges are those of the whole thin slab at its k-points, surface states and underside included, so they aren't the material's own. Those points omit Γ, so they can overstate even the slab's gap, and serve only to compare states. Where a molecule has no bound empty level, its LUMO is a state of its box. The dipole is the whole cell's, and is positive where its positive end is on top.", "in_order": [{"state": "the surface before the step", "is": "a minimum", "lengths_Å": {"Ge11–Cl159": 2.16}, "bonded_neighbours_Å": {"Ge11": "Cl159 2.16, Si23 2.40, Si27 2.40, Ge12 2.50", "Cl159": "Ge11 2.16"}, "loewdin_charges_e": {"Ge11": 0.28, "Cl159": -0.21, "mean of all atoms": 0.04}, "gap_eV": {"r²SCAN+rVV10": 1.85, "HSE06-D3(BJ)": 2.32}, "band_edges_from_the_vacuum_eV": {"r²SCAN+rVV10": {"highest_filled": -6.45, "lowest_empty": -4.6}, "HSE06-D3(BJ)": {"highest_filled": -6.78, "lowest_empty": -4.47}}, "dipole_e_Å": -1.29}, {"state": "the arriving gas", "is": "a molecule of H₂", "lengths_Å": {"H161–H162": 0.74}, "stiff_vibrations_per_cm": [4431], "bonded_neighbours_Å": {"H161": "H162 0.74", "H162": "H161 0.74"}, "loewdin_charges_e": {"H161": 0.04, "H162": 0.04, "mean of all atoms": 0.04}, "homo_lumo_gap_eV": {"r²SCAN+rVV10": 10.91, "HSE06-D3(BJ)": 11.48}}, {"state": "the path's start", "is": "a minimum", "energy_eV": -0.03, "lengths_Å": {"H161–Ge11": 5.07, "H162–Cl159": 3.42, "H161–H162": 0.74, "Ge11–Cl159": 2.16}, "stiff_vibrations_per_cm": [4422], "bonded_neighbours_Å": {"Ge11": "Cl159 2.16, Si23 2.40, Si27 2.40, Ge12 2.50", "Cl159": "Ge11 2.16", "H161": "H162 0.74", "H162": "H161 0.74"}, "loewdin_charges_e": {"Ge11": 0.28, "Cl159": -0.21, "H161": 0.04, "H162": 0.04, "mean of all atoms": 0.04}, "gap_eV": {"r²SCAN+rVV10": 1.85, "HSE06-D3(BJ)": 2.32}, "dipole_e_Å": -1.3}, {"state": "the saddle", "is": "a saddle", "energy_eV": 1.77, "lengths_Å": {"H161–Ge11": 1.82, "H162–Cl159": 1.83, "H161–H162": 0.86, "Ge11–Cl159": 2.84}, "angles_deg": {"H162–H161–Ge11": 87, "Cl159–Ge11–H161": 66, "H161–H162–Cl159": 163, "Ge11–Cl159–H162": 44}, "imaginary_wavenumber_per_cm": 593, "stiff_vibrations_per_cm": [2601], "bonded_neighbours_Å": {"Ge11": "H161 1.82, Si27 2.37, Si23 2.37, Ge12 2.48", "Cl159": "none", "H161": "H162 0.86, Ge11 1.82", "H162": "H161 0.86"}, "loewdin_charges_e": {"Ge11": 0.26, "Cl159": -0.47, "H161": 0.05, "H162": 0.19, "mean of all atoms": 0.04}, "gap_eV": {"r²SCAN+rVV10": 1.8, "HSE06-D3(BJ)": 2.27}, "dipole_e_Å": -1.21}, {"state": "the path's end", "is": "a minimum", "energy_eV": 0.33, "lengths_Å": {"H161–Ge11": 1.53, "H162–Cl159": 1.29, "H161–H162": 3.01, "Ge11–Cl159": 4.24}, "stiff_vibrations_per_cm": [2117, 2783], "bonded_neighbours_Å": {"Ge11": "H161 1.53, Si23 2.39, Si27 2.39, Ge12 2.50", "Cl159": "H162 1.29", "H161": "Ge11 1.53", "H162": "Cl159 1.29"}, "loewdin_charges_e": {"Ge11": 0.07, "Cl159": -0.21, "H161": 0.03, "H162": 0.25, "mean of all atoms": 0.04}, "gap_eV": {"r²SCAN+rVV10": 1.85, "HSE06-D3(BJ)": 2.32}, "dipole_e_Å": -1.35}, {"state": "the surface after the step", "is": "a minimum", "lengths_Å": {"H161–Ge11": 1.53}, "stiff_vibrations_per_cm": [2107], "bonded_neighbours_Å": {"Ge11": "H161 1.53, Si23 2.39, Si27 2.39, Ge12 2.50", "H161": "Ge11 1.53"}, "loewdin_charges_e": {"Ge11": 0.07, "H161": 0.02, "mean of all atoms": 0.04}, "gap_eV": {"r²SCAN+rVV10": 1.85, "HSE06-D3(BJ)": 2.32}, "band_edges_from_the_vacuum_eV": {"r²SCAN+rVV10": {"highest_filled": -6.37, "lowest_empty": -4.52}, "HSE06-D3(BJ)": {"highest_filled": -6.71, "lowest_empty": -4.39}}, "dipole_e_Å": -1.19}, {"state": "the leaving gas", "is": "a molecule of HCl", "lengths_Å": {"H162–Cl159": 1.28}, "stiff_vibrations_per_cm": [2974], "bonded_neighbours_Å": {"Cl159": "H162 1.28", "H162": "Cl159 1.28"}, "loewdin_charges_e": {"Cl159": -0.19, "H162": 0.28, "mean of all atoms": 0.05}, "homo_lumo_gap_eV": {"r²SCAN+rVV10": 7.77, "HSE06-D3(BJ)": 8.29}}]}, "structures": {"about": "Positions in Å of the reacting groups and the atoms that hold them, with the vacuum along +z. The slab is periodic in its plane, so two bonded atoms may be printed a cell apart. The minima and saddles are r²SCAN+rVV10's.", "the path's start": "Ge11 8.36 7.69 15.00; Ge12 10.86 7.69 15.00; Si23 7.77 5.72 13.76; Si27 7.77 9.65 13.77; Cl159 7.62 7.68 17.03; H161 9.97 5.73 19.40; H162 9.23 5.77 19.36", "the saddle": "Ge11 8.49 7.69 14.78; Ge12 10.96 7.69 14.96; Si23 7.77 5.69 13.73; Si27 7.78 9.68 13.72; Cl159 5.83 7.82 15.79; H161 8.37 7.68 16.60; H162 7.51 7.72 16.50", "the path's end": "Ge11 8.32 7.69 15.06; Ge12 10.81 7.69 14.98; Si23 7.78 5.75 13.76; Si27 7.78 9.62 13.77; Cl159 9.00 8.65 19.14; H161 7.80 7.69 16.50; H162 10.02 8.29 18.43"}, "run_times": ["relaxations with the learned potential PET-MAD and D3(BJ) (160 atoms): 29 s on 8 vCPUs (AMD EPYC).", "search for the step's paths with the learned potential PET-MAD and D3(BJ) (162 atoms): 2,429 s on 16 vCPUs (AMD EPYC).", "r²SCAN+rVV10 relaxation in our DFT code, with the learned potential PET-MAD choosing the steps, 5 runs (160 to 162 atoms): 62 to 90 s each on 16 vCPUs (AMD EPYC).", "r²SCAN+rVV10 single point in our DFT code, with a search for lower electronic states, 8 runs (160 to 162 atoms): 146 to 242 s each on 16 vCPUs (AMD EPYC, Intel Xeon).", "r²SCAN+rVV10 relaxation of a molecule in our DFT code, with the learned potential PET-MAD choosing the steps, 2 runs (2 atoms): 15 to 20 s each on 8 vCPUs (AMD EPYC).", "r²SCAN+rVV10 single point of a molecule in our DFT code, with a search for lower electronic states, 2 runs (2 atoms): 18 to 20 s each on 8 vCPUs (AMD EPYC).", "r²SCAN+rVV10 search for saddles and their ends in our DFT code, with the learned potential PET-MAD choosing the steps (162 atoms): 3,502 s on 16 vCPUs (AMD EPYC).", "rev-vdW-DF2 single point of a molecule in our DFT code, with a search for lower electronic states, 2 runs (2 atoms): 9 to 16 s each on 8 vCPUs (AMD EPYC).", "RPBE single point of a molecule in our DFT code, with a search for lower electronic states, 2 runs (2 atoms): 6 to 9 s each on 8 vCPUs (AMD EPYC).", "HSE06-D3(BJ) single point of a molecule in our DFT code, with a search for lower electronic states, 2 runs (2 atoms): 9 to 21 s each on 8 vCPUs (AMD EPYC).", "ωB97M-V single point of a molecule in our DFT code, with a search for lower electronic states, 2 runs (2 atoms): 22 to 47 s each on 8 vCPUs (AMD EPYC).", "rev-vdW-DF2 single point in our DFT code, with a search for lower electronic states (160 atoms): 136 s on 16 vCPUs (AMD EPYC).", "RPBE single point in our DFT code, with a search for lower electronic states (160 atoms): 98 s on 16 vCPUs (AMD EPYC).", "HSE06-D3(BJ) single point in our DFT code, with a search for lower electronic states (160 atoms): 29 s on one H200.", "ωB97M-V single point in our DFT code, with a search for lower electronic states (160 atoms): 80 s on one H200.", "rev-vdW-DF2 single points on 4 structures in our DFT code, with a search for lower electronic states (162 atoms): 471 s on 16 vCPUs (AMD EPYC).", "RPBE single points on 4 structures in our DFT code, with a search for lower electronic states (162 atoms): 363 s on 16 vCPUs (AMD EPYC).", "HSE06-D3(BJ) single points on 4 structures in our DFT code, with a search for lower electronic states (162 atoms): 88 s on one H200.", "ωB97M-V single points on 4 structures in our DFT code, with a search for lower electronic states (162 atoms): 363 s on one H100.", "r²SCAN+rVV10 force constants by finite differences in our DFT code, 5 runs (160 to 162 atoms): 598 to 1,121 s each on 16 vCPUs (AMD EPYC, Intel Xeon).", "r²SCAN+rVV10 force constants by finite differences in our DFT code, 2 runs (2 atoms): 22 to 29 s each on 8 vCPUs (AMD EPYC).", "single points of a molecule or a capped cluster in HSE06-D3(BJ), ωB97M-V, r²SCAN+rVV10, in a triple-zeta basis, in our DFT code, 7 runs (2 to 16 atoms): 5 to 16 s each on 8 vCPUs (AMD EPYC).", "CCSD(T) of a molecule or a capped cluster in a triple-zeta basis, with MP2 in a quadruple-zeta one, in our DFT code, 5 runs (14 to 16 atoms): 45 to 60 s each on 16 vCPUs (AMD EPYC).", "CCSD(T) of a molecule or a capped cluster in a triple-zeta basis, with MP2 in a quadruple-zeta one, in our DFT code, 2 runs (2 atoms): 5 s each on 8 vCPUs (AMD EPYC)."]}